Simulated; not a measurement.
{"series": "Hf0.5Zr0.5O2 with 1 Y on cation sites, 1 X on cation sites and 1 anion vacancy, in a cell of 32 formula units, stress-free", "what_changes": "the element X", "about": "These values are gathered from the members' own records, and the series may have further members that aren't given here. A pair of members is compared in the methods that have both. The methods disagree on it if two put it in opposite orders, each by more than any stated margin, and it's otherwise too close to tell if one is within that margin. Signs are counted likewise. A percentage is null where the mean size is within the margin. Agreement between methods doesn't show that they're right.", "quantities": [{"quantity": "the monoclinic (P2₁/c) phase's energy over the polar phase's, in meV per formula unit", "methods_and_checks": ["DFT, from structures that the learned potential PET-MAD proposed. Each semilocal functional has its own relaxations, and any other method is a single point on those of r²SCAN+rVV10. The nearest checks against measurements follow, for r²SCAN+rVV10. The tetragonal phase's energy over the monoclinic's at 0 K, against the heats of that change in hot HfO2 and ZrO2: 28% too high on 2 values (mark 30%); the change is 98% off. This missed our marks. Whether the dopants with which one lab found a high remanent polarisation (Y, La, Sr, Ba, Nd, Sm and Er) favour polar over monoclinic HfO2, at 6.25%, more than those with a low one (Al, Ga, In, Mg, Co and Ni): 42 of 42 pairs go the right way. This met our marks. The order within either group wasn't tested. Which way HfO2's phases move with more Y, Sr, Ba, Mg or Ce, against experiment: 5 of 6 go the right way. This met our marks. The wrong one is Mg's."], "members": [{"member": "Gd", "r²SCAN+rVV10": -24.9, "r²SCAN": -43.0, "PBEsol": -43.5, "LDA": -29.7, "HSE06": -55.6}, {"member": "Ga", "r²SCAN+rVV10": -32.1, "r²SCAN": -48.5, "PBEsol": -49.1, "LDA": -36.2, "HSE06": -59.5}, {"member": "Sc", "r²SCAN+rVV10": -33.9, "r²SCAN": -49.5, "PBEsol": -50.3, "LDA": -38.3, "HSE06": -59.9}], "agreement": {"margin": 2.0, "all methods": {"on_each_member's_sign": {"agree": 3, "disagree": 0}, "on_each_pair's_order": {"agree": 2, "disagree": 0, "too_close_to_tell": 1}}, "r²SCAN against r²SCAN+rVV10": {"on_each_member's_sign": {"agree": 3, "disagree": 0}, "on_each_pair's_order": {"agree": 2, "disagree": 0, "too_close_to_tell": 1}, "mean_difference": -16.7, "mean_absolute_difference_as_percent_of_the_mean_size": 55.1, "mean_absolute_difference_in_changes_between_members_as_percent_of_their_mean_size": 27.8}, "PBEsol against r²SCAN+rVV10": {"on_each_member's_sign": {"agree": 3, "disagree": 0}, "on_each_pair's_order": {"agree": 2, "disagree": 0, "too_close_to_tell": 1}, "mean_difference": -17.3, "mean_absolute_difference_as_percent_of_the_mean_size": 57.2, "mean_absolute_difference_in_changes_between_members_as_percent_of_their_mean_size": 24.4}, "LDA against r²SCAN+rVV10": {"on_each_member's_sign": {"agree": 3, "disagree": 0}, "on_each_pair's_order": {"agree": 2, "disagree": 0, "too_close_to_tell": 1}, "mean_difference": -4.43, "mean_absolute_difference_as_percent_of_the_mean_size": 14.6, "mean_absolute_difference_in_changes_between_members_as_percent_of_their_mean_size": 7.8}, "HSE06 against r²SCAN+rVV10": {"on_each_member's_sign": {"agree": 3, "disagree": 0}, "on_each_pair's_order": {"agree": 2, "disagree": 0, "too_close_to_tell": 1}, "mean_difference": -28.0, "mean_absolute_difference_as_percent_of_the_mean_size": 92.5, "mean_absolute_difference_in_changes_between_members_as_percent_of_their_mean_size": 52.2}}}, {"quantity": "the tetragonal (P4₂/nmc) phase's energy over the polar phase's, in meV per formula unit", "methods_and_checks": ["DFT, from structures that the learned potential PET-MAD proposed. Each semilocal functional has its own relaxations, and any other method is a single point on those of r²SCAN+rVV10. The nearest checks against measurements follow, for r²SCAN+rVV10. The tetragonal phase's energy over the monoclinic's at 0 K, against the heats of that change in hot HfO2 and ZrO2: 28% too high on 2 values (mark 30%); the change is 98% off. This missed our marks. Whether the dopants with which one lab found a high remanent polarisation (Y, La, Sr, Ba, Nd, Sm and Er) favour polar over monoclinic HfO2, at 6.25%, more than those with a low one (Al, Ga, In, Mg, Co and Ni): 42 of 42 pairs go the right way. This met our marks. The order within either group wasn't tested. Which way HfO2's phases move with more Y, Sr, Ba, Mg or Ce, against experiment: 5 of 6 go the right way. This met our marks. The wrong one is Mg's."], "members": [{"member": "Gd", "r²SCAN+rVV10": 20.0, "r²SCAN": 25.4, "PBEsol": 18.4, "LDA": 2.1, "HSE06": 23.0}, {"member": "Ga", "r²SCAN+rVV10": 13.6, "r²SCAN": 15.1, "PBEsol": 13.2, "LDA": 1.0, "HSE06": 15.0}, {"member": "Sc", "note": "Its own record lists a doubt. Of the Hf and Zr that could have eight bonds in the tetragonal cell, fewer keep them in r²SCAN (57%) than in r²SCAN+rVV10 (100%). So that cell has distorted there, and part of the difference between the functionals is one of structure.", "r²SCAN+rVV10": 24.6, "PBEsol": 23.7, "LDA": 9.0, "HSE06": 27.7}]}, {"quantity": "the polar phase's gap, in eV", "methods_and_checks": ["DFT, from structures that the learned potential PET-MAD proposed. Each semilocal functional has its own relaxations, and any other method is a single point on those of r²SCAN+rVV10. The gap counts a defect's level. The nearest checks against measurements follow. The HSE06 gap, against a film of Hf0.5Zr0.5O2: 6% too high on 1 value (mark 10%). This met our marks."], "members": [{"member": "Gd", "r²SCAN+rVV10": 3.77, "r²SCAN": 3.83, "PBEsol": 3.36, "LDA": 3.33, "HSE06": 4.86}, {"member": "Ga", "r²SCAN+rVV10": 3.97, "r²SCAN": 4.0, "PBEsol": 3.53, "LDA": 3.54, "HSE06": 5.08}, {"member": "Sc", "r²SCAN+rVV10": 3.88, "r²SCAN": 3.96, "PBEsol": 3.5, "LDA": 3.46, "HSE06": 5.04}], "agreement": {"margin": 0.03, "all methods": {"on_each_member's_sign": {"agree": 3, "disagree": 0}, "on_each_pair's_order": {"agree": 2, "disagree": 0, "too_close_to_tell": 1}}, "r²SCAN against r²SCAN+rVV10": {"on_each_member's_sign": {"agree": 3, "disagree": 0}, "on_each_pair's_order": {"agree": 3, "disagree": 0}, "mean_difference": 0.0567, "mean_absolute_difference_as_percent_of_the_mean_size": 1.5, "mean_absolute_difference_in_changes_between_members_as_percent_of_their_mean_size": 25.0}, "PBEsol against r²SCAN+rVV10": {"on_each_member's_sign": {"agree": 3, "disagree": 0}, "on_each_pair's_order": {"agree": 2, "disagree": 0, "too_close_to_tell": 1}, "mean_difference": -0.41, "mean_absolute_difference_as_percent_of_the_mean_size": 10.6, "mean_absolute_difference_in_changes_between_members_as_percent_of_their_mean_size": 30.0}, "LDA against r²SCAN+rVV10": {"on_each_member's_sign": {"agree": 3, "disagree": 0}, "on_each_pair's_order": {"agree": 3, "disagree": 0}, "mean_difference": -0.43, "mean_absolute_difference_as_percent_of_the_mean_size": 11.1, "mean_absolute_difference_in_changes_between_members_as_percent_of_their_mean_size": 10.0}, "HSE06 against r²SCAN+rVV10": {"on_each_member's_sign": {"agree": 3, "disagree": 0}, "on_each_pair's_order": {"agree": 3, "disagree": 0}, "mean_difference": 1.12, "mean_absolute_difference_as_percent_of_the_mean_size": 28.9, "mean_absolute_difference_in_changes_between_members_as_percent_of_their_mean_size": 35.0}}}, {"quantity": "the barrier to uniform reversal by the tetragonal structure, in meV per formula unit", "methods_and_checks": ["DFT, from structures that the learned potential PET-MAD proposed. Each semilocal functional has its own relaxations, and any other method is a single point on those of r²SCAN+rVV10. A barrier is its top over the starting state, so it leaves out the larger climb from any lower structure on the way. Barriers have no measured values. The nearest checks against measurements follow, for r²SCAN+rVV10. The steepest slope of a uniform reversal's energy against its polarisation, on the route where it's least, against the coercive fields along c of (111) HfO2 films with Ce, Y or Zr: 7.7 times as large on 5 values (mark 50%). This missed our marks. Films switch by nuclei and moving walls."], "members": [{"member": "Gd", "r²SCAN+rVV10": 49.6, "r²SCAN": 49.9, "PBEsol": 46.5, "LDA": 41.1, "HSE06": 47.5}, {"member": "Ga", "note": "Its own record lists a doubt. In LDA the band by the tetragonal structure settled on another way than in r²SCAN+rVV10, so its top (42.1 meV per formula unit) isn't counted as this route's barrier.", "r²SCAN+rVV10": 41.2, "r²SCAN": 40.1, "PBEsol": 40.2, "HSE06": 38.6}, {"member": "Sc", "r²SCAN+rVV10": 47.1, "r²SCAN": 47.9, "PBEsol": 45.1, "LDA": 41.1, "HSE06": 45.8}], "agreement": {"margin": 2.0, "all methods": {"on_each_member's_sign": {"agree": 3, "disagree": 0}, "on_each_pair's_order": {"agree": 2, "disagree": 0, "too_close_to_tell": 1}}, "r²SCAN against r²SCAN+rVV10": {"on_each_member's_sign": {"agree": 3, "disagree": 0}, "on_each_pair's_order": {"agree": 2, "disagree": 0, "too_close_to_tell": 1}, "mean_difference": 0.0, "mean_absolute_difference_as_percent_of_the_mean_size": 1.6, "mean_absolute_difference_in_changes_between_members_as_percent_of_their_mean_size": 22.6}, "PBEsol against r²SCAN+rVV10": {"on_each_member's_sign": {"agree": 3, "disagree": 0}, "on_each_pair's_order": {"agree": 2, "disagree": 0, "too_close_to_tell": 1}, "mean_difference": -2.03, "mean_absolute_difference_as_percent_of_the_mean_size": 4.4, "mean_absolute_difference_in_changes_between_members_as_percent_of_their_mean_size": 25.0}, "HSE06 against r²SCAN+rVV10": {"on_each_member's_sign": {"agree": 3, "disagree": 0}, "on_each_pair's_order": {"agree": 2, "disagree": 0, "too_close_to_tell": 1}, "mean_difference": -2.0, "mean_absolute_difference_as_percent_of_the_mean_size": 4.4, "mean_absolute_difference_in_changes_between_members_as_percent_of_their_mean_size": 15.5}, "LDA against r²SCAN+rVV10": {"on_each_member's_sign": {"agree": 2, "disagree": 0}, "on_each_pair's_order": {"agree": 0, "disagree": 0, "too_close_to_tell": 1}, "mean_difference": -7.25, "mean_absolute_difference_as_percent_of_the_mean_size": 15.0, "mean_absolute_difference_in_changes_between_members_as_percent_of_their_mean_size": 100.0}}}, {"quantity": "the barrier to uniform reversal across the cation planes, in meV per formula unit", "methods_and_checks": ["DFT, from structures that the learned potential PET-MAD proposed. Each semilocal functional has its own relaxations, and any other method is a single point on those of r²SCAN+rVV10. A barrier is its top over the starting state, so it leaves out the larger climb from any lower structure on the way. Barriers have no measured values. The nearest checks against measurements follow, for r²SCAN+rVV10. The steepest slope of a uniform reversal's energy against its polarisation, on the route where it's least, against the coercive fields along c of (111) HfO2 films with Ce, Y or Zr: 7.7 times as large on 5 values (mark 50%). This missed our marks. Films switch by nuclei and moving walls."], "members": [{"member": "Gd", "r²SCAN+rVV10": 144.0, "r²SCAN": 155.4, "PBEsol": 146.3, "LDA": 143.8, "HSE06": 173.7}, {"member": "Ga", "r²SCAN+rVV10": 135.7, "r²SCAN": 148.0, "PBEsol": 137.5, "LDA": 133.6, "HSE06": 165.7}, {"member": "Sc", "r²SCAN+rVV10": 149.1, "r²SCAN": 160.0, "PBEsol": 150.3, "LDA": 147.8, "HSE06": 178.3}], "agreement": {"margin": 2.0, "all methods": {"on_each_member's_sign": {"agree": 3, "disagree": 0}, "on_each_pair's_order": {"agree": 3, "disagree": 0}}, "r²SCAN against r²SCAN+rVV10": {"on_each_member's_sign": {"agree": 3, "disagree": 0}, "on_each_pair's_order": {"agree": 3, "disagree": 0}, "mean_difference": 11.5, "mean_absolute_difference_as_percent_of_the_mean_size": 8.1, "mean_absolute_difference_in_changes_between_members_as_percent_of_their_mean_size": 10.4}, "PBEsol against r²SCAN+rVV10": {"on_each_member's_sign": {"agree": 3, "disagree": 0}, "on_each_pair's_order": {"agree": 3, "disagree": 0}, "mean_difference": 1.77, "mean_absolute_difference_as_percent_of_the_mean_size": 1.2, "mean_absolute_difference_in_changes_between_members_as_percent_of_their_mean_size": 8.2}, "LDA against r²SCAN+rVV10": {"on_each_member's_sign": {"agree": 3, "disagree": 0}, "on_each_pair's_order": {"agree": 3, "disagree": 0}, "mean_difference": -1.2, "mean_absolute_difference_as_percent_of_the_mean_size": 0.8, "mean_absolute_difference_in_changes_between_members_as_percent_of_their_mean_size": 14.2}, "HSE06 against r²SCAN+rVV10": {"on_each_member's_sign": {"agree": 3, "disagree": 0}, "on_each_pair's_order": {"agree": 3, "disagree": 0}, "mean_difference": 29.6, "mean_absolute_difference_as_percent_of_the_mean_size": 20.7, "mean_absolute_difference_in_changes_between_members_as_percent_of_their_mean_size": 6.0}}}, {"quantity": "the barrier on the lowest free path found, in meV per formula unit", "methods_and_checks": ["DFT, from structures that the learned potential PET-MAD proposed. Each semilocal functional has its own relaxations, and any other method is a single point on those of r²SCAN+rVV10. A barrier is its top over the starting state, so it leaves out the larger climb from any lower structure on the way. On a free path the rows of atoms needn't reverse in step, so its barrier depends on the cell's size. The main method is r²SCAN+rVV10. The other methods have only the saddle that is highest in the main one. Barriers have no measured values. The nearest checks against measurements follow, for r²SCAN+rVV10. The steepest slope of a uniform reversal's energy against its polarisation, on the route where it's least, against the coercive fields along c of (111) HfO2 films with Ce, Y or Zr: 7.7 times as large on 5 values (mark 50%). This missed our marks. Films switch by nuclei and moving walls."], "members": [{"member": "Gd", "r²SCAN+rVV10": 42.5, "r²SCAN": 42.1, "PBEsol": 40.2, "LDA": 36.6, "HSE06": 40.1}, {"member": "Ga", "r²SCAN+rVV10": 33.5, "r²SCAN": 33.6, "PBEsol": 32.4, "LDA": 30.1, "HSE06": 31.9}, {"member": "Sc", "r²SCAN+rVV10": 42.4, "r²SCAN": 43.3, "PBEsol": 40.2, "LDA": 35.6, "HSE06": 41.1}], "agreement": {"margin": 2.0, "all methods": {"on_each_member's_sign": {"agree": 3, "disagree": 0}, "on_each_pair's_order": {"agree": 2, "disagree": 0, "too_close_to_tell": 1}}, "r²SCAN against r²SCAN+rVV10": {"on_each_member's_sign": {"agree": 3, "disagree": 0}, "on_each_pair's_order": {"agree": 2, "disagree": 0, "too_close_to_tell": 1}, "mean_difference": 0.2, "mean_absolute_difference_as_percent_of_the_mean_size": 1.2, "mean_absolute_difference_in_changes_between_members_as_percent_of_their_mean_size": 14.4}, "PBEsol against r²SCAN+rVV10": {"on_each_member's_sign": {"agree": 3, "disagree": 0}, "on_each_pair's_order": {"agree": 2, "disagree": 0, "too_close_to_tell": 1}, "mean_difference": -1.87, "mean_absolute_difference_as_percent_of_the_mean_size": 4.7, "mean_absolute_difference_in_changes_between_members_as_percent_of_their_mean_size": 13.3}, "LDA against r²SCAN+rVV10": {"on_each_member's_sign": {"agree": 3, "disagree": 0}, "on_each_pair's_order": {"agree": 2, "disagree": 0, "too_close_to_tell": 1}, "mean_difference": -5.37, "mean_absolute_difference_as_percent_of_the_mean_size": 13.6, "mean_absolute_difference_in_changes_between_members_as_percent_of_their_mean_size": 37.8}, "HSE06 against r²SCAN+rVV10": {"on_each_member's_sign": {"agree": 3, "disagree": 0}, "on_each_pair's_order": {"agree": 2, "disagree": 0, "too_close_to_tell": 1}, "mean_difference": -1.77, "mean_absolute_difference_as_percent_of_the_mean_size": 4.5, "mean_absolute_difference_in_changes_between_members_as_percent_of_their_mean_size": 12.2}}}, {"quantity": "the polarisation that reverses by the tetragonal structure, in μC/cm²", "methods_and_checks": ["DFT, from structures that the learned potential PET-MAD proposed. Each semilocal functional has its own relaxations, and any other method is a single point on those of r²SCAN+rVV10. The nearest checks against measurements follow, for r²SCAN+rVV10. The polarisation by the tetragonal route, against spontaneous ones inferred from Y-doped HfO2 films: 12% off on 3 values (mark 20%). This met our marks. That polarisation, against √3 times the remanent one of (111) HfO2 films with Ce, Y or Zr: 2.1 times as large on 5 values (mark 20%); the changes are 46% off; 2 of 2 go the right way. This missed our marks. A remanent value counts only the part of a film that is polar and switches."], "members": [{"member": "Gd", "r²SCAN+rVV10": 48.8, "r²SCAN": 47.0, "PBEsol": 49.3, "LDA": 51.1}, {"member": "Ga", "r²SCAN+rVV10": 47.7, "r²SCAN": 45.9, "PBEsol": 48.5, "LDA": 49.9}, {"member": "Sc", "r²SCAN+rVV10": 49.6, "r²SCAN": 48.0, "PBEsol": 50.3, "LDA": 52.2}], "agreement": {"margin": 0.3, "all methods": {"on_each_member's_sign": {"agree": 3, "disagree": 0}, "on_each_pair's_order": {"agree": 3, "disagree": 0}}, "r²SCAN against r²SCAN+rVV10": {"on_each_member's_sign": {"agree": 3, "disagree": 0}, "on_each_pair's_order": {"agree": 3, "disagree": 0}, "mean_difference": -1.73, "mean_absolute_difference_as_percent_of_the_mean_size": 3.6, "mean_absolute_difference_in_changes_between_members_as_percent_of_their_mean_size": 10.5}, "PBEsol against r²SCAN+rVV10": {"on_each_member's_sign": {"agree": 3, "disagree": 0}, "on_each_pair's_order": {"agree": 3, "disagree": 0}, "mean_difference": 0.667, "mean_absolute_difference_as_percent_of_the_mean_size": 1.4, "mean_absolute_difference_in_changes_between_members_as_percent_of_their_mean_size": 15.8}, "LDA against r²SCAN+rVV10": {"on_each_member's_sign": {"agree": 3, "disagree": 0}, "on_each_pair's_order": {"agree": 3, "disagree": 0}, "mean_difference": 2.37, "mean_absolute_difference_as_percent_of_the_mean_size": 4.9, "mean_absolute_difference_in_changes_between_members_as_percent_of_their_mean_size": 21.1}}}, {"quantity": "the polarisation that reverses across the cation planes, in μC/cm²", "methods_and_checks": ["DFT, from structures that the learned potential PET-MAD proposed. Each semilocal functional has its own relaxations, and any other method is a single point on those of r²SCAN+rVV10. The nearest checks against measurements follow, for r²SCAN+rVV10. The polarisation by the tetragonal route, against spontaneous ones inferred from Y-doped HfO2 films: 12% off on 3 values (mark 20%). This met our marks. That polarisation, against √3 times the remanent one of (111) HfO2 films with Ce, Y or Zr: 2.1 times as large on 5 values (mark 20%); the changes are 46% off; 2 of 2 go the right way. This missed our marks. A remanent value counts only the part of a film that is polar and switches."], "members": [{"member": "Gd", "r²SCAN+rVV10": 66.1, "r²SCAN": 67.5, "PBEsol": 66.2, "LDA": 66.2}, {"member": "Ga", "r²SCAN+rVV10": 68.1, "r²SCAN": 69.2, "PBEsol": 67.6, "LDA": 67.6}, {"member": "Sc", "r²SCAN+rVV10": 66.6, "r²SCAN": 67.7, "PBEsol": 66.4, "LDA": 66.4}], "agreement": {"margin": 0.3, "all methods": {"on_each_member's_sign": {"agree": 3, "disagree": 0}, "on_each_pair's_order": {"agree": 2, "disagree": 0, "too_close_to_tell": 1}}, "r²SCAN against r²SCAN+rVV10": {"on_each_member's_sign": {"agree": 3, "disagree": 0}, "on_each_pair's_order": {"agree": 2, "disagree": 0, "too_close_to_tell": 1}, "mean_difference": 1.2, "mean_absolute_difference_as_percent_of_the_mean_size": 1.8, "mean_absolute_difference_in_changes_between_members_as_percent_of_their_mean_size": 15.0}, "PBEsol against r²SCAN+rVV10": {"on_each_member's_sign": {"agree": 3, "disagree": 0}, "on_each_pair's_order": {"agree": 2, "disagree": 0, "too_close_to_tell": 1}, "mean_difference": -0.2, "mean_absolute_difference_as_percent_of_the_mean_size": 0.4, "mean_absolute_difference_in_changes_between_members_as_percent_of_their_mean_size": 30.0}, "LDA against r²SCAN+rVV10": {"on_each_member's_sign": {"agree": 3, "disagree": 0}, "on_each_pair's_order": {"agree": 2, "disagree": 0, "too_close_to_tell": 1}, "mean_difference": -0.2, "mean_absolute_difference_as_percent_of_the_mean_size": 0.4, "mean_absolute_difference_in_changes_between_members_as_percent_of_their_mean_size": 30.0}}}]}